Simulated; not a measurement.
{"material": "amorphous SiO₂/largely crystalline HfO₂ with an oxide layer of 75% Ca and 25% Li", "family": "dipole layers between amorphous silica and largely crystalline hafnia", "design": {"dopant": "Ca", "codopant": "Li", "share": 25}, "added_cations_1e14_per_cm2": {"Ca": 5.44, "Li": 1.81}, "method": "Learned potentials made this structure. NEP89 quenched the two films, and PET-MAD relaxed them, and then, with every mass set to 25 u, melted the middle of the stack at 5000 K, held it at 3200 K for 4.5 ps, cooled it to 1400 K in 9 ps and then to 100 K, and relaxed it. r²SCAN at 500 eV (PAW, Γ point, dipole correction) then relaxed it for up to 12 steps, towards 0.12 eV/Å. Atoms tagged 0 stayed where the potentials put them, and those tagged 2 moved as one body. The undoped stacks' and crystalline oxides' values were calculated beforehand in the DFT code, with the same PAW files. A threshold shift is the vacuum step of a blank, which is the same stack with a layer of HfO₂, less this stack's.", "check_against_measurements": "This method missed its check: for six elements, differences between mean shifts were 0.32 V off, where 0.25 was allowed and predicting no change gives 0.44. That supports a large change's direction, and not its size. The other quantities are unchecked. No measured shift was compared for Ca. No measured shift was compared for Li.", "limits": "There is no silicon channel, gate metal or fixed charge, and the layer was put at the interface by hand. The potentials have no explicit long-range electrostatics. PET-MAD's energies favour large dipoles more than r²SCAN's do, so it probably exaggerates differences between layers. The slab's free faces can set its gap. The melt's height is fixed by an assumed volume for each oxide, which the added thickness mostly repeats.", "note": "This is one small glass. Its step scatters from glass to glass by 0.6 to 1.2 V, depending on the layer, so only the mean of many is a prediction. A state's shares are as the DFT code divides it among the atoms, and another division would give other shares.", "zero_of_the_shifts": "The blank only adds HfO₂ to HfO₂, which should shift nothing, yet its vacuum step lies 0.26 ± 0.05 V from that of the stack with no layer, for an unknown cause. So the zero of these shifts is unsure by about that much, and those from the blank were mostly more negative than the measured ones.", "threshold_shift_of_all_cells_V": {"mean": -0.834, "standard_error": 0.082, "cells": 124, "mean_from_the_stack_with_no_layer": -0.563}, "r2SCAN": {"vacuum_step_hafnia_less_silica_eV": 0.158, "slab_gap_eV": 3.618, "highest_filled_state_shares": {"Si": 0.0, "O": 0.94, "Hf": 0.04, "Ca": 0.02, "Li": 0.0}, "lowest_empty_state_shares": {"Si": 0.21, "O": 0.66, "Hf": 0.03, "Ca": 0.08, "Li": 0.01}, "threshold_shift_V": -1.999, "largest_force_left_eV_per_angstrom": 0.147, "dopants": {"Ca": {"effective_coordination_number": 4.57, "oxygen_bond_angstrom": 2.347, "share_of_its_oxygens_on_Si": 0.54, "share_of_its_oxygens_on_Hf": 0.54}, "Li": {"effective_coordination_number": 3.51, "oxygen_bond_angstrom": 1.941, "share_of_its_oxygens_on_Si": 0.78, "share_of_its_oxygens_on_Hf": 0.22}}, "Si_O_Si_bridges": 43, "oxygens_on_one_Si": 10, "O_O_bonds": 0}, "structure_from_the_learned_potentials": {"cell_angstrom": [10.5, 10.5, 28.0], "elements": "Si O O O O Si Si O O O Si O Si O O Si Si O Si Si O O O O O O O Si O O Si O O O O O O O Si O Si Si O O Si O Si O O O O Si O O O O Si O O O Si O O Si O O Si O O Si Si Si O O O O Hf O O Hf Hf O O O O O Hf O O O O O Hf O O O Hf O O O O O O Hf O O Hf Hf Hf O O O O O Hf O O Hf Hf Hf O O Hf O O Hf O O O O Hf Hf O O Hf O Hf O Hf Hf O Hf Hf O O O Ca Li O O Ca Ca Li Ca O Ca Ca O O", "tags": "111110100100100011010101010011010011110010011010100100100001111001011011112111211211121112121122212211112122121221111112222221212122112222122222111111111111111", "positions_angstrom": [[6.582, 2.636, 12.062], [6.366, 8.526, 13.292], [2.945, 8.922, 10.505], [9.196, 5.519, 13.298], [4.912, 6.438, 14.231], [1.683, 9.349, 5.754], [9.23, 6.69, 9.536], [3.358, 4.165, 8.35], [4.925, 0.256, 5.512], [0.599, 8.466, 11.538], [9.61, 0.079, 5.939], [5.833, 0.377, 7.979], [3.844, 2.076, 11.446], [0.012, 7.313, 8.631], [5.95, 8.423, 5.182], [5.747, 9.278, 8.248], [8.266, 1.425, 9.677], [10.321, 2.282, 12.92], [7.364, 8.308, 6.026], [9.524, 8.766, 11.778], [2.105, 6.207, 7.598], [9.128, 5.569, 10.751], [8.967, 1.576, 5.76], [9.267, 10.367, 11.956], [4.511, 8.769, 7.303], [5.416, 8.759, 9.752], [7.072, 8.589, 7.61], [4.584, 9.181, 5.709], [9.737, 1.8, 10.371], [2.618, 2.669, 12.35], [1.116, 0.447, 8.059], [4.45, 0.655, 11.924], [8.209, 4.13, 6.451], [3.106, 8.949, 5.031], [7.843, 6.991, 15.084], [1.791, 5.051, 13.628], [7.942, 10.376, 9.582], [8.828, 8.044, 10.431], [8.014, 2.541, 6.683], [8.266, 6.064, 8.351], [8.131, 5.35, 12.098], [0.682, 6.831, 7.226], [0.907, 7.991, 6.148], [1.289, 0.429, 11.724], [5.587, 7.045, 12.956], [1.533, 2.036, 8.044], [10.309, 1.166, 11.787], [8.243, 2.182, 8.254], [1.583, 5.245, 10.024], [2.145, 10.183, 7.066], [6.48, 2.259, 6.275], [1.551, 9.601, 10.833], [10.131, 0.107, 7.496], [10.202, 5.732, 6.57], [8.948, 8.258, 13.186], [7.892, 6.78, 5.857], [8.597, 5.654, 6.801], [3.987, 2.076, 7.084], [8.492, 9.428, 5.619], [6.816, 1.603, 13.28], [8.886, 5.657, 14.952], [3.849, 6.573, 9.418], [7.049, 1.904, 10.659], [5.31, 1.259, 6.716], [0.48, 10.253, 5.06], [3.456, 2.026, 9.804], [3.064, 2.584, 8.282], [0.972, 10.102, 9.411], [4.523, 7.43, 11.817], [2.675, 5.5, 8.917], [4.129, 7.844, 10.331], [7.722, 8.393, 14.265], [3.853, 9.21, 15.293], [7.33, 2.588, 19.103], [2.022, 9.243, 21.155], [8.927, 0.038, 17.33], [7.144, 9.507, 17.483], [3.85, 5.343, 19.221], [9.02, 9.243, 21.154], [3.727, 9.225, 17.239], [2.034, 6.658, 18.715], [3.772, 8.917, 22.968], [3.745, 7.844, 18.95], [5.567, 5.43, 17.237], [0.27, 0.17, 19.328], [2.018, 1.27, 20.954], [0.138, 4.22, 17.194], [7.924, 4.413, 15.344], [8.884, 2.807, 17.146], [5.521, 3.992, 21.154], [2.197, 0.155, 17.244], [9.022, 3.995, 21.157], [5.501, 6.772, 18.811], [5.584, 8.093, 17.188], [3.771, 1.224, 22.908], [0.27, 6.476, 22.918], [3.773, 10.356, 21.437], [2.071, 5.113, 17.26], [7.271, 6.475, 22.913], [2.022, 3.995, 21.152], [0.329, 5.289, 19.287], [7.126, 0.075, 19.244], [5.501, 0.203, 17.142], [5.494, 1.474, 18.794], [0.274, 3.665, 22.967], [7.152, 5.358, 19.337], [5.521, 7.771, 22.544], [0.27, 10.358, 21.438], [7.291, 4.047, 17.655], [7.27, 3.665, 22.969], [3.493, 3.535, 15.536], [0.27, 8.919, 22.967], [9.019, 1.271, 20.957], [3.854, 0.119, 19.306], [3.962, 4.097, 17.415], [5.649, 2.881, 17.251], [0.5, 2.589, 18.469], [9.12, 1.473, 18.736], [9.128, 6.664, 18.971], [9.02, 7.771, 22.544], [9.022, 6.522, 20.96], [3.772, 6.475, 22.916], [5.52, 2.52, 22.543], [5.519, 1.27, 20.957], [0.271, 1.225, 22.91], [2.03, 1.272, 18.86], [7.269, 8.916, 22.968], [0.233, 7.776, 18.747], [5.519, 6.518, 20.96], [7.569, 7.899, 18.651], [9.021, 2.52, 22.543], [2.02, 7.772, 22.547], [0.522, 3.093, 15.532], [8.922, 5.335, 17.548], [0.272, 5.11, 21.444], [5.522, 9.242, 21.152], [3.772, 5.109, 21.442], [7.272, 1.224, 22.914], [2.06, 3.288, 14.26], [7.272, 5.107, 21.442], [2.02, 6.522, 20.963], [2.021, 2.52, 22.54], [7.272, 10.358, 21.44], [3.771, 3.666, 22.967], [3.596, 2.604, 18.694], [7.66, 3.836, 12.154], [8.859, 2.411, 14.79], [9.099, 9.339, 8.726], [6.84, 6.296, 12.175], [5.088, 3.166, 11.736], [6.411, 10.242, 11.4], [0.398, 9.38, 17.292], [5.895, 6.637, 15.82], [5.296, 0.181, 14.622], [10.326, 5.835, 15.619], [0.705, 4.419, 11.757], [2.63, 6.661, 15.012], [2.184, 7.816, 16.97], [7.52, 9.586, 15.3]]}, "structure_after_r2SCAN": {"cell_angstrom": [10.5, 10.5, 28.0], "elements": "Si O O O O Si Si O O O Si O Si O O Si Si O Si Si O O O O O O O Si O O Si O O O O O O O Si O Si Si O O Si O Si O O O O Si O O O O Si O O O Si O O Si O O Si O O Si Si Si O O O O Hf O O Hf Hf O O O O O Hf O O O O O Hf O O O Hf O O O O O O Hf O O Hf Hf Hf O O O O O Hf O O Hf Hf Hf O O Hf O O Hf O O O O Hf Hf O O Hf O Hf O Hf Hf O Hf Hf O O O Ca Li O O Ca Ca Li Ca O Ca Ca O O", "tags": "111110100100100011010101010011010011110010011010100100100001111001011011112111211211121112121122212211112122121221111112222221212122112222122222111111111111111", "positions_angstrom": [[6.68, 2.526, 12.017], [6.817, 8.291, 13.084], [3.096, 8.921, 10.496], [9.387, 5.4, 13.098], [5.364, 6.244, 14.062], [1.683, 9.349, 5.754], [9.277, 6.616, 9.524], [3.358, 4.165, 8.35], [4.925, 0.256, 5.512], [0.793, 8.405, 11.461], [9.61, 0.079, 5.939], [5.833, 0.377, 7.979], [3.951, 2.027, 11.37], [0.012, 7.313, 8.631], [5.95, 8.423, 5.182], [5.747, 9.278, 8.248], [8.298, 1.291, 9.598], [10.318, 2.279, 12.662], [7.364, 8.308, 6.026], [9.728, 8.667, 11.761], [2.105, 6.207, 7.598], [9.28, 5.384, 10.598], [8.967, 1.576, 5.76], [9.403, 10.259, 11.895], [4.511, 8.769, 7.303], [5.499, 8.707, 9.739], [7.072, 8.589, 7.61], [4.584, 9.181, 5.709], [9.823, 1.596, 10.168], [2.729, 2.648, 12.266], [1.116, 0.447, 8.059], [4.526, 0.606, 11.821], [8.209, 4.13, 6.451], [3.106, 8.949, 5.031], [8.18, 6.794, 14.977], [2.388, 5.138, 13.553], [7.976, 10.244, 9.502], [8.943, 7.924, 10.497], [8.014, 2.541, 6.683], [8.266, 6.064, 8.351], [8.303, 5.163, 11.924], [0.682, 6.831, 7.226], [0.907, 7.991, 6.148], [1.396, 0.42, 11.611], [5.93, 6.91, 12.767], [1.533, 2.036, 8.044], [10.387, 1.101, 11.626], [8.243, 2.182, 8.254], [1.587, 5.248, 10.02], [2.145, 10.183, 7.066], [6.48, 2.259, 6.275], [1.687, 9.576, 10.768], [10.131, 0.107, 7.496], [10.202, 5.732, 6.57], [9.401, 8.12, 13.22], [7.892, 6.78, 5.857], [8.597, 5.654, 6.801], [3.987, 2.076, 7.084], [8.492, 9.428, 5.619], [6.88, 1.497, 13.24], [9.2, 5.447, 14.779], [3.871, 6.541, 9.442], [7.135, 1.763, 10.636], [5.31, 1.259, 6.716], [0.48, 10.253, 5.06], [3.502, 2.0, 9.759], [3.064, 2.584, 8.282], [1.036, 9.99, 9.346], [4.714, 7.407, 11.817], [2.675, 5.5, 8.917], [4.237, 7.804, 10.337], [8.076, 8.21, 14.164], [4.316, 9.126, 15.087], [7.839, 2.303, 18.839], [2.546, 8.927, 20.86], [9.45, -0.269, 17.073], [7.637, 9.23, 17.221], [4.357, 5.029, 18.913], [9.545, 8.927, 20.858], [4.246, 8.976, 17.073], [2.565, 6.33, 18.402], [4.297, 8.601, 22.672], [4.244, 7.534, 18.717], [6.061, 5.12, 16.968], [0.798, -0.123, 19.03], [2.542, 0.955, 20.658], [0.624, 3.93, 16.936], [8.263, 4.183, 15.162], [9.384, 2.512, 16.868], [6.046, 3.676, 20.858], [2.709, -0.088, 16.966], [9.546, 3.679, 20.862], [6.003, 6.463, 18.542], [6.058, 7.819, 16.944], [4.295, 0.908, 22.612], [0.794, 6.16, 22.623], [4.297, 10.04, 21.142], [2.602, 4.721, 16.909], [7.796, 6.159, 22.618], [2.547, 3.679, 20.857], [0.884, 4.992, 18.966], [7.659, -0.21, 18.968], [5.974, -0.065, 16.946], [6.017, 1.206, 18.553], [0.798, 3.349, 22.672], [7.644, 5.074, 19.056], [6.045, 7.455, 22.248], [0.795, 10.042, 21.143], [7.786, 3.769, 17.4], [7.794, 3.349, 22.674], [4.127, 2.883, 15.283], [0.795, 8.603, 22.671], [9.543, 0.955, 20.662], [4.351, -0.194, 19.009], [4.482, 3.779, 17.121], [6.183, 2.554, 16.946], [1.002, 2.297, 18.178], [9.628, 1.162, 18.46], [9.661, 6.396, 18.691], [9.545, 7.455, 22.249], [9.547, 6.206, 20.664], [4.297, 6.159, 22.62], [6.045, 2.204, 22.248], [6.043, 0.954, 20.662], [0.795, 0.909, 22.615], [2.535, 1.01, 18.588], [7.794, 8.6, 22.673], [0.78, 7.468, 18.44], [6.043, 6.202, 20.665], [8.108, 7.599, 18.327], [9.546, 2.204, 22.248], [2.545, 7.456, 22.252], [0.998, 2.891, 15.206], [9.428, 5.016, 17.331], [0.796, 4.794, 21.149], [6.047, 8.926, 20.856], [4.296, 4.793, 21.147], [7.796, 0.908, 22.619], [2.598, 3.347, 14.166], [7.796, 4.791, 21.146], [2.544, 6.206, 20.667], [2.546, 2.204, 22.244], [7.797, 10.042, 21.145], [4.295, 3.35, 22.672], [4.136, 2.314, 18.425], [7.79, 3.685, 12.102], [9.173, 2.148, 14.617], [9.35, 9.292, 8.841], [7.013, 6.111, 11.841], [5.202, 3.103, 11.671], [6.505, 10.138, 11.482], [0.918, 9.106, 17.019], [6.351, 6.363, 15.618], [5.288, 0.684, 14.829], [10.672, 5.572, 15.348], [0.93, 4.469, 11.897], [3.25, 7.039, 14.546], [2.743, 7.542, 16.692], [7.932, 9.44, 15.13]]}, "run_times": ["melt and quench of 2 cells with the learned potential PET-MAD, 64 runs (159 atoms): 1,928 to 5,851 s each on 4 vCPUs (AMD EPYC, Intel Xeon).", "r²SCAN relaxation, 124 runs (159 atoms): 124 to 1,254 s each on 16 vCPUs (AMD EPYC, Intel Xeon).", "HSE06 single point, 4 runs (159 atoms): 362 to 1,818 s each on 16 vCPUs (AMD EPYC, Intel Xeon)."]}